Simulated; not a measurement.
{"formula": "AgZn6Ga8", "space_group": "R-3", "property": "relaxed structure and formation energy", "method": {"name": "r²SCAN", "program": "dft", "known_error": "On alloys and other crystals with few anions or none in our tests, it missed measured formation enthalpies by 0.05 eV per atom and volumes by 1.5% on average. Its competing phases and elements may have used any of our builds. Put on one zero, their energies agreed within 0.13 meV per atom in nine of ten, but about one magnetic run in fifty ended in another state."}, "notes": ["A learned potential took the relaxation's first steps, and DFT finished it. No distortion of lower symmetry was looked for, except any that an order of spins or orbitals brings, so the crystal may be unstable against one.", "The hull is built from a list of measured and predicted phases of these elements, in the same method. Most of those were relaxed by a learned potential and then loosely by DFT, which in a few left the potential's cell as it was.", "In our tests the cohesive energies of 22 transition metals missed by 0.4 eV per atom on average, and a compound carries its elements' errors in proportion.", "The states at the Fermi level are averaged over about 0.1 eV.", "A label such as Ga1 counts that element's sites, in the structure's order.", "The formation energy is relative to fcc Ag, hcp Zn and α-Ga.", "Our list of phases has no other structure of this formula, so none was compared."], "structure": {"cell": {"a": 8.625, "c": 11.865}, "sites": [["Ag", "3a", 0, 0, 0], ["Zn", "18f", 0.0623, 0.212, 0.4132], ["Ga", "6c", 0, 0, 0.2297], ["Ga", "18f", 0.0357, 0.416, 0.5784]], "relaxed_in": "r²SCAN", "before_relaxation": {"source": "a calculated one from the Alexandria database", "space_group": "R-3", "cell": {"a": 8.713, "c": 12.257}, "sites": [["Ag", "3a", 0, 0, 0], ["Zn", "18f", 0.057, 0.2111, 0.4122], ["Ga", "6c", 0, 0, 0.2296], ["Ga", "18f", 0.0381, 0.4132, 0.5769]]}}, "values": {"formation_energy_eV_per_atom": 0.086, "energy_above_hull_meV_per_atom": 98, "cohesive_energy_eV_per_atom": 2.21, "band_gap_eV": 0.0, "states_at_fermi_level_per_eV_per_atom": 0.33, "unenhanced_sommerfeld_coefficient_mJ_per_K2_per_mol_of_atoms": 0.78, "density_g_per_cm3": 6.9, "volume_Å3_per_atom": 16.98, "magnetic_order": "none", "dimensions_of_bonding": 3, "is_polar": false, "nearest_neighbours_Å": {"Zn–Ga": 2.6, "Ag–Ga": 2.61}, "neighbours": {"Ag": "8 Ga (6 at 2.61 and 2 at 2.73 Å) [cube]", "Zn": "4 Ga (1 at 2.60, 1 at 2.64 and 2 at 2.72 Å) and 5 Zn (2 at 2.62, 1 at 2.73 and 2 at 2.82 Å)", "Ga1": "3 Zn at 2.72 Å, 1 Ag at 2.73 Å and 6 Ga (3 at 2.90 and 3 at 2.92 Å)", "Ga2": "3 Zn (1 at 2.60, 1 at 2.64 and 1 at 2.72 Å), 1 Ag at 2.61 Å and 5 Ga at 2.61 to 3.18 Å"}, "lowest_mixture_of_other_formulas": [{"formula": "Ga", "share_of_atoms": 0.533}, {"formula": "AgZn5", "space_group": "P-62m", "share_of_atoms": 0.4, "formation_energy_eV_per_atom": -0.032, "structure_is_from": "OQMD"}, {"formula": "Zn", "share_of_atoms": 0.067}], "energy_above_that_mixture_meV_per_atom": 98}, "notes_on_the_results": {"notes": ["No lower state came from starting with parallel spins."]}, "run_times": {"relaxation_and_ground_state": ["The learned potential PET-MAD, first guess at the structure, which DFT may not use (15 atoms): 14 s on 4 vCPUs (AMD EPYC).", "r²SCAN single point, 2 runs (15 atoms): 17 s (112 k-points, light settings) and 25 s (50 k-points, spin-polarised) on 4 vCPUs (Intel Xeon).", "r²SCAN single point, 3 runs (15 atoms): from 5 s to 14 s (both of those: 112 k-points, spin-polarised, light settings) on 16 vCPUs, summing to 26 s.", "r²SCAN relaxation (15 atoms, 175 k-points, 5 steps): 25 s on 16 vCPUs (Intel Xeon).", "r²SCAN single point with band energies (15 atoms, 196 k-points, bands at 148 k-points): 27 s on 16 vCPUs (Intel Xeon).", "Together these used 25 vCPU-minutes."]}}